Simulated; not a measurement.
{"material": "RuB₂ on Ge(111)", "family": "metallic compounds on silicon and germanium", "design": {"semiconductor": "Ge", "face": "(111)", "contact": "RuB2"}, "name": "RuB₂ on Ge(111)", "semiconductor": "Ge", "semiconductor_face": "(111)", "contact": "RuB2", "contact_structure": "relaxed from COD 1510818", "contact_space_group": "Pmmn", "spin": "none, so any magnetic order is left out", "terminating_element": null, "segregated_element": null, "method": "Periodic cells of alternating semiconductor and contact, each with two interfaces and its own orientation of the contact, which takes the strain. The learned potential PET-MAD chose each cell's endings and arrangement. Our DFT code then relaxed all but the semiconductor's middle in r²SCAN (PAW, 480 eV). A barrier joins r²SCAN's Fermi level to the bulk's HSE06 band edges through the electrostatic potential in that middle, with spin–orbit coupling in the valence edge. It and the interface energy are means of the cell's two interfaces. The interface energy is against the bulk semiconductor and the strained contact, whose strain energy is the learned potential's, at the chemical potentials given, which are in the middle of any range that is left free, and against the pure element for any added atoms. That with no reservoir has each cell at the potentials that favour it least, of those that the two crystals allow. A relaxation has settled once its forces are under 0.12 eV/Å and the next step promises under 0.03 eV, or once they are under 0.35 eV/Å and two steps have gained under 0.03 eV.", "check_against_measurements": {"summary": "This method failed its comparison with measurements on such contacts. Against published barriers of 12 compound contacts on Si and Ge, half of them sputtered nitrides and most with one reading, it was 0.30 eV off (root mean square). The difference between two contacts was 0.36 eV off, which is worse than the 0.26 eV of predicting none, and had the right sign in only 7 of 18 pairs that differ by 0.2 eV or more. Three of the nitrides, including the worst miss, had an amorphous layer at the interface, which the calculation lacks, but it fails without them too. SiGe and interface energies are unchecked. So these values are this method's, and aren't known to be a real contact's.", "properties": {}}, "known_limit": "In the comparison with measurements, six of the seven contacts on Ge whose electron barriers were calculated under 0.35 eV measure 0.49 to 0.60 eV. So a low calculated electron barrier on Ge, or a high one for holes, is probably not a real contact's.", "notes": ["every interface is clean and at 0 K; the search lets the outer 3 to 4 Å of each crystal mix, which for a reactive metal can take up most or all of the contact, as that may be only 11 Å thick", "the search is short and can miss the lowest arrangement, and the barriers have no image lowering or band bending", "the k-mesh is shifted to leave out the zone's centre, so states at a band's very edge aren't sampled; a negative barrier means that the Fermi level lies in the band, and its size is rough", "VASP supplied the band edges' small steps from the k-mesh to the true extrema, and the spin–orbit shift"], "caution": "Some of these results are doubtful; see the notes after them.", "electron_barrier_eV": 0.67, "hole_barrier_eV": -0.01, "hse06_band_gap_eV": 0.65, "interface_energy_J_per_m2": 1.46, "interface_energy_with_no_reservoir_J_per_m2": 1.71, "values_are": "means over the cells", "cells_without_a_result": 0, "barrier_standard_error_eV": 0.07, "barrier_standard_error_is": "from the 0.14 eV by which such a contact's cells usually scatter", "chemical_potentials_against_the_elements_eV": {"Ge": 0.0, "Ru": -0.47, "B": -0.23}, "cells": [{"contact_face": "(010)", "contact_strains_percent": [-0.6, -3.1], "area_angstrom2": 111.6, "formula": "B100Ge117Ru60", "electron_barrier_eV": 0.66, "hole_barrier_eV": -0.01, "interface_energy_J_per_m2": 1.33, "rough_electron_barriers_at_the_semiconductors_upper_and_lower_faces_from_the_field_in_its_middle_eV": [0.61, 0.72], "depth_of_the_deepest_atom_whose_bonding_differs_from_the_bulks_angstrom": 6.6, "k_mesh": [4, 2, 1], "largest_force_eV_per_angstrom": 0.073, "relaxation_settled": true, "thickest_mixed_layer_angstrom": 0.0, "contact_atoms": 160, "contact_atoms_over_3.6_angstrom_from_the_semiconductors": 101, "structure_from_the_learned_potential": {"lattice_angstrom": [[8.027, 0.0, 0.0], [0.0, 13.902, 0.0], [1.036, 3.344, 36.982]], "species": ["B", "B", "B", "B", "B", "B", "B", "B", "B", "B", "Ru", "Ru", "Ru", "Ru", "Ru", "Ru", "Ru", "Ru", "Ru", "Ru", "B", "B", "B", "B", "B", "B", "B", "B", "B", "B", "B", "B", "B", "B", "B", "B", "B", "B", "B", "B", "Ru", "Ru", "Ru", "Ru", "Ru", "Ru", "Ru", "Ru", "Ru", "Ru", "Ge", "Ge", "Ge", "Ge", "Ge", "Ge", "Ge", "Ge", "Ge", "Ge", "Ge", "Ge", "Ge", "Ge", "Ge", "Ge", "Ge", "Ge", "Ge", "Ge", "Ge", "Ge", "Ge", "Ge", "Ge", "Ge", "Ge", "Ge", "Ge", "Ge", "Ge", "Ge", "Ge", "Ge", "Ge", "Ge", "Ge", "Ge", "Ge", "Ge", "Ge", "Ge", "Ge", "Ge", "Ge", "Ge", "Ge", "Ge", "Ge", "Ge", "Ge", "Ge", "Ge", "Ge", "Ge", "Ge", "Ge", "Ge", "Ge", "Ge", "Ge", "Ge", "Ge", "Ge", "Ge", "Ge", "Ge", "Ge", "Ge", "Ge", "Ge", "Ge", "Ge", "Ge", "Ge", "Ge", "Ge", "Ge", "Ge", "Ge", "Ge", "Ge", "Ge", "Ge", "Ge", "Ge", "Ge", "Ge", "Ge", "Ge", "Ge", "Ge", "Ge", "Ge", "Ge", "Ge", "Ge", "Ge", "Ge", "Ge", "Ge", "Ge", "Ge", "Ge", "Ge", "Ge", "Ge", "Ge", "Ge", "Ge", "Ge", "Ge", "Ge", "Ge", "Ge", "Ge", "Ge", "Ru", "Ru", "Ru", "Ru", "Ru", "Ru", "Ru", "Ru", "Ru", "Ru", "B", "B", "B", "B", "B", "B", "B", "B", "B", "B", "B", "B", "B", "B", "B", "B", "B", "B", "B", "B", "Ru", "Ru", "Ru", "Ru", "Ru", "Ru", "Ru", "Ru", "Ru", "Ru", "B", "B", "B", "B", "B", "B", "B", "B", "B", "B", "B", "B", "B", "B", "B", "B", "B", "B", "B", "B", "Ru", "Ru", "Ru", "Ru", "Ru", "Ru", "Ru", "Ru", "Ru", "Ru", "B", "B", "B", "B", "B", "B", "B", "B", "B", "B", "B", "B", "B", "B", "B", "B", "B", "B", "B", "B", "Ru", "Ru", "Ru", "Ru", "Ru", "Ru", "Ru", "Ru", "Ru", "Ru", "B", "B", "B", "B", "B", "B", "B", "B", "B", "B"], "cartesian_positions_angstrom": [[6.957, 12.113, -15.929], [2.946, 12.111, -15.926], [2.941, 0.967, -15.885], [2.94, 9.318, -15.893], [2.939, 6.546, -15.864], [6.954, 6.541, -15.86], [6.956, 9.317, -15.889], [6.956, 0.971, -15.878], [6.95, 3.757, -15.83], [2.939, 3.758, -15.83], [0.883, 12.11, -15.047], [4.898, 12.097, -15.037], [4.898, 0.97, -14.993], [4.889, 9.314, -14.996], [0.884, 0.981, -14.979], [0.877, 9.315, -14.983], [4.887, 6.548, -14.955], [0.874, 6.539, -14.946], [0.875, 3.76, -14.928], [4.891, 3.759, -14.916], [6.961, 12.141, -14.105], [2.934, 12.125, -14.093], [2.951, 0.939, -14.043], [2.934, 6.561, -14.018], [6.95, 0.953, -14.031], [6.943, 6.544, -14.01], [2.93, 9.303, -14.024], [6.949, 9.305, -14.011], [6.943, 3.756, -13.94], [2.932, 3.757, -13.926], [3.998, 10.713, -13.618], [8.02, 10.726, -13.596], [0.024, 2.351, -13.525], [4.027, 2.347, -13.528], [0.095, 13.472, -13.542], [4.105, 13.479, -13.546], [0.028, 5.154, -13.49], [4.035, 5.161, -13.493], [4.047, 7.945, -13.5], [0.027, 7.944, -13.494], [5.974, 10.748, -12.858], [1.975, 10.753, -12.833], [6.025, 2.291, -12.68], [2.006, 2.305, -12.682], [2.019, 5.172, -12.652], [6.034, 7.959, -12.657], [2.045, 7.925, -12.651], [6.05, 5.2, -12.637], [2.182, 13.477, -12.653], [6.218, 13.456, -12.636], [7.928, 11.726, -11.483], [3.952, 11.905, -11.505], [7.989, 6.687, -11.388], [3.983, 6.577, -11.388], [4.012, 1.028, -11.378], [8.012, 0.977, -11.354], [2.747, 9.5, -10.83], [6.804, 3.71, -10.803], [5.329, 9.515, -10.803], [1.332, 3.722, -10.767], [0.001, 11.671, -8.894], [4.03, 0.116, -8.858], [0.015, 0.264, -8.849], [4.007, 6.958, -8.775], [8.02, 6.921, -8.765], [2.068, 10.357, -8.631], [5.96, 10.364, -8.605], [6.04, 3.522, -8.5], [2.008, 3.526, -8.468], [4.008, 11.676, -7.836], [1.98, 8.061, -7.792], [6.036, 8.059, -7.789], [6.006, 1.177, -7.798], [2.048, 1.173, -7.796], [4.026, 4.705, -7.787], [0.002, 4.692, -7.705], [6.02, 8.11, -5.325], [2.007, 8.11, -5.325], [8.027, 11.585, -5.325], [6.02, 1.158, -5.325], [4.013, 11.585, -5.325], [2.007, 1.158, -5.325], [8.027, 4.634, -5.325], [4.013, 4.634, -5.325], [0.0, 9.268, -4.506], [4.013, 9.268, -4.506], [2.007, 12.744, -4.506], [0.0, 2.317, -4.506], [6.02, 12.744, -4.506], [4.013, 2.317, -4.506], [2.007, 5.793, -4.506], [6.02, 5.793, -4.506], [8.027, 9.268, -2.048], [4.013, 9.268, -2.048], [2.007, 12.744, -2.048], [8.027, 2.317, -2.048], [6.02, 12.744, -2.048], [4.013, 2.317, -2.048], [2.007, 5.793, -2.048], [6.02, 5.793, -2.048], [2.007, 10.427, -1.229], [6.02, 10.427, -1.229], [4.013, 13.902, -1.229], [2.007, 3.476, -1.229], [0.0, 13.902, -1.229], [6.02, 3.476, -1.229], [4.013, 6.951, -1.229], [0.0, 6.951, -1.229], [2.007, 10.427, 1.229], [6.02, 10.427, 1.229], [4.013, 13.902, 1.229], [2.007, 3.476, 1.229], [8.027, 13.902, 1.229], [6.02, 3.476, 1.229], [4.013, 6.951, 1.229], [8.027, 6.951, 1.229], [4.013, 11.585, 2.048], [0.0, 11.585, 2.048], [6.02, 1.158, 2.048], [4.013, 4.634, 2.048], [2.007, 1.158, 2.048], [0.0, 4.634, 2.048], [6.02, 8.11, 2.048], [2.007, 8.11, 2.048], [4.013, 11.585, 4.506], [8.027, 11.585, 4.506], [6.02, 1.158, 4.506], [4.013, 4.634, 4.506], [2.007, 1.158, 4.506], [8.027, 4.634, 4.506], [6.02, 8.11, 4.506], [2.007, 8.11, 4.506], [6.02, 12.744, 5.325], [2.007, 12.744, 5.325], [0.0, 2.317, 5.325], [6.02, 5.793, 5.325], [4.013, 2.317, 5.325], [2.007, 5.793, 5.325], [0.0, 9.268, 5.325], [4.013, 9.268, 5.325], [4.013, 2.269, 7.702], [4.013, 9.189, 7.778], [8.014, 2.271, 7.791], [6.033, 12.79, 7.792], [2.008, 12.788, 7.793], [1.999, 5.81, 7.836], [6.001, 5.803, 7.841], [-0.005, 9.183, 7.87], [2.015, 3.435, 8.487], [2.029, 10.445, 8.507], [5.992, 10.452, 8.518], [5.991, 3.434, 8.527], [4.022, 0.016, 8.721], [0.008, 0.007, 8.761], [3.998, 6.877, 8.87], [8.01, 6.842, 8.899], [2.753, 11.074, 10.746], [5.269, 11.072, 10.769], [2.662, 3.028, 10.777], [5.234, 3.031, 10.813], [0.019, 11.292, 11.264], [0.015, 8.448, 11.386], [0.002, 0.324, 11.34], [4.027, 0.132, 11.353], [4.046, 5.658, 11.379], [4.056, 8.636, 11.436], [0.018, 5.607, 11.407], [1.865, 12.643, 12.603], [5.937, 12.639, 12.622], [5.974, 1.497, 12.634], [1.967, 1.51, 12.644], [5.85, 7.137, 12.676], [1.832, 7.117, 12.697], [6.003, 4.399, 12.725], [1.987, 4.383, 12.726], [1.955, 9.866, 12.774], [6.021, 9.869, 12.796], [3.934, 12.638, 13.488], [3.965, 1.541, 13.497], [7.981, 1.537, 13.504], [7.91, 7.109, 13.551], [7.957, 12.642, 13.53], [3.915, 7.106, 13.558], [3.967, 9.873, 13.573], [3.971, 4.34, 13.554], [7.996, 4.344, 13.562], [8.001, 9.87, 13.629], [1.062, 2.929, 13.952], [5.077, 2.932, 13.966], [5.066, 11.284, 14.013], [5.071, 0.139, 13.998], [1.044, 0.137, 14.021], [1.071, 11.285, 14.055], [5.068, 5.74, 14.062], [5.06, 8.48, 14.086], [1.039, 5.754, 14.076], [1.033, 8.459, 14.098], [7.13, 2.932, 14.94], [3.114, 0.144, 14.938], [3.118, 2.928, 14.948], [3.12, 11.273, 14.983], [7.123, 0.147, 14.96], [7.126, 11.27, 15.004], [3.101, 8.495, 15.028], [3.107, 5.711, 15.009], [7.122, 5.715, 15.027], [7.114, 8.486, 15.049], [5.068, 2.932, 15.85], [1.055, 2.932, 15.851], [5.06, 0.144, 15.854], [5.066, 11.273, 15.884], [1.053, 0.145, 15.864], [1.056, 11.274, 15.899], [5.058, 5.722, 15.904], [5.051, 8.486, 15.924], [1.05, 5.723, 15.912], [1.045, 8.484, 15.933], [7.977, 7.098, 16.459], [3.96, 7.099, 16.45], [7.975, 9.888, 16.446], [3.959, 9.892, 16.435], [7.982, 12.668, 16.412], [3.965, 12.667, 16.399], [7.979, 1.544, 16.382], [3.963, 1.539, 16.376], [7.977, 4.311, 16.409], [3.964, 4.313, 16.407], [1.904, 7.1, 17.362], [5.915, 7.102, 17.354], [1.9, 9.88, 17.349], [5.91, 9.882, 17.346], [1.905, 12.662, 17.317], [5.917, 12.661, 17.309], [1.902, 1.542, 17.292], [5.914, 1.54, 17.288], [1.901, 4.321, 17.318], [5.914, 4.321, 17.317], [7.979, 7.102, 18.27], [3.967, 7.102, 18.266], [7.974, 9.876, 18.259], [3.961, 9.876, 18.254], [7.978, 12.656, 18.225], [3.966, 12.657, 18.218], [7.975, 1.541, 18.201], [3.962, 1.539, 18.198], [7.975, 4.329, 18.227], [3.962, 4.328, 18.226], [1.064, 5.706, 18.777], [5.077, 5.707, 18.775], [1.062, 8.492, 18.792], [5.074, 8.493, 18.79], [1.058, 11.277, 18.763], [5.071, 11.278, 18.758], [1.062, 0.155, 18.731], [5.075, 0.154, 18.727], [1.056, 2.93, 18.728], [5.069, 2.929, 18.726], [7.138, 5.714, 19.686], [3.126, 5.714, 19.687], [7.135, 8.49, 19.7], [3.122, 8.491, 19.702], [7.132, 11.274, 19.674], [3.118, 11.275, 19.668], [7.138, 0.151, 19.638], [3.124, 0.151, 19.637], [7.131, 2.936, 19.638], [3.118, 2.933, 19.637], [1.062, 5.72, 20.598], [5.077, 5.72, 20.598], [1.058, 8.485, 20.61], [5.072, 8.488, 20.612], [1.058, 11.266, 20.58], [5.068, 11.269, 20.573], [1.063, 0.146, 20.547], [5.076, 0.146, 20.543], [1.06, 2.95, 20.541], [5.072, 2.941, 20.54]]}, "structure_relaxed_in_r2scan": {"lattice_angstrom": [[8.027, 0.0, 0.0], [0.0, 13.902, 0.0], [0.959, 3.359, 36.887]], "species": ["B", "B", "B", "B", "B", "B", "B", "B", "B", "B", "Ru", "Ru", "Ru", "Ru", "Ru", "Ru", "Ru", "Ru", "Ru", "Ru", "B", "B", "B", "B", "B", "B", "B", "B", "B", "B", "B", "B", "B", "B", "B", "B", "B", "B", "B", "B", "Ru", "Ru", "Ru", "Ru", "Ru", "Ru", "Ru", "Ru", "Ru", "Ru", "Ge", "Ge", "Ge", "Ge", "Ge", "Ge", "Ge", "Ge", "Ge", "Ge", "Ge", "Ge", "Ge", "Ge", "Ge", "Ge", "Ge", "Ge", "Ge", "Ge", "Ge", "Ge", "Ge", "Ge", "Ge", "Ge", "Ge", "Ge", "Ge", "Ge", "Ge", "Ge", "Ge", "Ge", "Ge", "Ge", "Ge", "Ge", "Ge", "Ge", "Ge", "Ge", "Ge", "Ge", "Ge", "Ge", "Ge", "Ge", "Ge", "Ge", "Ge", "Ge", "Ge", "Ge", "Ge", "Ge", "Ge", "Ge", "Ge", "Ge", "Ge", "Ge", "Ge", "Ge", "Ge", "Ge", "Ge", "Ge", "Ge", "Ge", "Ge", "Ge", "Ge", "Ge", "Ge", "Ge", "Ge", "Ge", "Ge", "Ge", "Ge", "Ge", "Ge", "Ge", "Ge", "Ge", "Ge", "Ge", "Ge", "Ge", "Ge", "Ge", "Ge", "Ge", "Ge", "Ge", "Ge", "Ge", "Ge", "Ge", "Ge", "Ge", "Ge", "Ge", "Ge", "Ge", "Ge", "Ge", "Ge", "Ge", "Ge", "Ge", "Ge", "Ge", "Ge", "Ge", "Ge", "Ru", "Ru", "Ru", "Ru", "Ru", "Ru", "Ru", "Ru", "Ru", "Ru", "B", "B", "B", "B", "B", "B", "B", "B", "B", "B", "B", "B", "B", "B", "B", "B", "B", "B", "B", "B", "Ru", "Ru", "Ru", "Ru", "Ru", "Ru", "Ru", "Ru", "Ru", "Ru", "B", "B", "B", "B", "B", "B", "B", "B", "B", "B", "B", "B", "B", "B", "B", "B", "B", "B", "B", "B", "Ru", "Ru", "Ru", "Ru", "Ru", "Ru", "Ru", "Ru", "Ru", "Ru", "B", "B", "B", "B", "B", "B", "B", "B", "B", "B", "B", "B", "B", "B", "B", "B", "B", "B", "B", "B", "Ru", "Ru", "Ru", "Ru", "Ru", "Ru", "Ru", "Ru", "Ru", "Ru", "B", "B", "B", "B", "B", "B", "B", "B", "B", "B"], "cartesian_positions_angstrom": [[7.009, 12.101, -15.871], [3.0, 12.099, -15.865], [2.983, 0.978, -15.833], [2.987, 9.326, -15.82], [2.983, 6.545, -15.798], [6.999, 6.541, -15.794], [7.012, 9.322, -15.818], [6.999, 0.982, -15.829], [6.988, 3.758, -15.757], [2.978, 3.758, -15.767], [0.944, 12.115, -14.995], [4.956, 12.101, -14.981], [4.942, 0.969, -14.949], [4.944, 9.314, -14.925], [0.921, 0.993, -14.935], [0.933, 9.316, -14.907], [4.94, 6.548, -14.902], [0.926, 6.538, -14.894], [0.906, 3.757, -14.853], [4.928, 3.76, -14.852], [7.026, 12.128, -14.046], [3.005, 12.122, -14.043], [2.995, 0.948, -13.992], [2.99, 6.547, -13.953], [6.996, 0.962, -13.994], [7.004, 6.547, -13.948], [2.991, 9.316, -13.957], [7.0, 9.314, -13.963], [6.981, 3.758, -13.873], [2.965, 3.755, -13.892], [4.054, 10.721, -13.534], [8.064, 10.712, -13.533], [0.051, 2.358, -13.451], [4.046, 2.353, -13.476], [0.092, 13.48, -13.515], [4.112, 13.477, -13.51], [0.064, 5.148, -13.413], [4.055, 5.147, -13.433], [4.083, 7.951, -13.449], [0.058, 7.957, -13.442], [6.034, 10.751, -12.789], [2.014, 10.773, -12.785], [6.04, 2.278, -12.637], [2.016, 2.307, -12.645], [2.019, 5.163, -12.609], [6.044, 7.944, -12.644], [2.076, 7.904, -12.628], [6.056, 5.211, -12.602], [2.116, 13.47, -12.67], [6.132, 13.478, -12.675], [8.046, 11.742, -11.434], [4.048, 11.861, -11.454], [8.119, 6.674, -11.343], [4.104, 6.66, -11.337], [4.103, 0.85, -11.342], [8.096, 0.937, -11.366], [2.709, 9.505, -10.802], [6.73, 3.714, -10.769], [5.265, 9.492, -10.798], [1.211, 3.712, -10.766], [-0.04, 11.67, -8.773], [3.984, 0.131, -8.82], [-0.024, 0.269, -8.856], [3.992, 6.956, -8.754], [8.004, 6.909, -8.763], [2.029, 10.348, -8.604], [5.928, 10.339, -8.605], [5.997, 3.521, -8.476], [1.972, 3.517, -8.482], [3.986, 11.669, -7.85], [1.96, 8.047, -7.79], [6.026, 8.044, -7.783], [5.976, 1.176, -7.798], [2.004, 1.174, -7.793], [3.985, 4.698, -7.783], [-0.024, 4.681, -7.706], [6.02, 8.11, -5.325], [2.007, 8.11, -5.325], [8.027, 11.585, -5.325], [6.02, 1.158, -5.325], [4.013, 11.585, -5.325], [2.007, 1.158, -5.325], [8.027, 4.634, -5.325], [4.013, 4.634, -5.325], [0.0, 9.268, -4.506], [4.013, 9.268, -4.506], [2.007, 12.744, -4.506], [0.0, 2.317, -4.506], [6.02, 12.744, -4.506], [4.013, 2.317, -4.506], [2.007, 5.793, -4.506], [6.02, 5.793, -4.506], [8.027, 9.268, -2.048], [4.013, 9.268, -2.048], [2.007, 12.744, -2.048], [8.027, 2.317, -2.048], [6.02, 12.744, -2.048], [4.013, 2.317, -2.048], [2.007, 5.793, -2.048], [6.02, 5.793, -2.048], [2.007, 10.427, -1.229], [6.02, 10.427, -1.229], [4.013, 13.902, -1.229], [2.007, 3.476, -1.229], [0.0, 13.902, -1.229], [6.02, 3.476, -1.229], [4.013, 6.951, -1.229], [0.0, 6.951, -1.229], [2.007, 10.427, 1.229], [6.02, 10.427, 1.229], [4.013, 13.902, 1.229], [2.007, 3.476, 1.229], [8.027, 13.902, 1.229], [6.02, 3.476, 1.229], [4.013, 6.951, 1.229], [8.027, 6.951, 1.229], [4.013, 11.585, 2.048], [0.0, 11.585, 2.048], [6.02, 1.158, 2.048], [4.013, 4.634, 2.048], [2.007, 1.158, 2.048], [0.0, 4.634, 2.048], [6.02, 8.11, 2.048], [2.007, 8.11, 2.048], [4.013, 11.585, 4.506], [8.027, 11.585, 4.506], [6.02, 1.158, 4.506], [4.013, 4.634, 4.506], [2.007, 1.158, 4.506], [8.027, 4.634, 4.506], [6.02, 8.11, 4.506], [2.007, 8.11, 4.506], [6.02, 12.744, 5.325], [2.007, 12.744, 5.325], [0.0, 2.317, 5.325], [6.02, 5.793, 5.325], [4.013, 2.317, 5.325], [2.007, 5.793, 5.325], [0.0, 9.268, 5.325], [4.013, 9.268, 5.325], [4.033, 2.265, 7.707], [4.038, 9.177, 7.824], [8.046, 2.253, 7.78], [6.043, 12.794, 7.794], [2.023, 12.789, 7.794], [2.024, 5.775, 7.821], [6.045, 5.774, 7.829], [0.024, 9.183, 7.883], [2.036, 3.421, 8.501], [2.048, 10.45, 8.53], [6.035, 10.453, 8.519], [6.033, 3.42, 8.509], [4.035, 0.015, 8.736], [0.024, 0.001, 8.766], [4.035, 6.796, 8.82], [8.054, 6.81, 8.876], [2.756, 11.15, 10.766], [5.291, 11.105, 10.752], [2.76, 3.026, 10.776], [5.299, 3.02, 10.789], [-0.011, 11.306, 11.316], [-0.037, 8.355, 11.418], [-0.031, 0.379, 11.315], [3.955, 0.182, 11.348], [3.959, 5.841, 11.363], [4.021, 8.756, 11.489], [-0.031, 5.614, 11.372], [1.891, 12.677, 12.599], [5.972, 12.67, 12.618], [5.99, 1.521, 12.632], [1.99, 1.552, 12.641], [5.935, 7.146, 12.708], [1.911, 7.13, 12.725], [5.994, 4.44, 12.662], [1.998, 4.406, 12.678], [1.982, 9.881, 12.772], [6.044, 9.877, 12.773], [3.943, 12.663, 13.452], [3.967, 1.571, 13.452], [7.986, 1.58, 13.465], [7.938, 7.138, 13.559], [7.97, 12.677, 13.524], [3.947, 7.134, 13.549], [3.975, 9.893, 13.542], [3.965, 4.356, 13.489], [7.985, 4.357, 13.509], [8.008, 9.902, 13.614], [1.052, 2.962, 13.926], [5.057, 2.963, 13.913], [5.058, 11.3, 13.974], [5.055, 0.162, 13.961], [1.024, 0.176, 13.977], [1.05, 11.308, 14.025], [5.044, 5.751, 14.023], [5.05, 8.501, 14.064], [1.016, 5.759, 14.032], [1.018, 8.494, 14.072], [7.118, 2.964, 14.884], [3.096, 0.167, 14.899], [3.103, 2.95, 14.895], [3.106, 11.298, 14.932], [7.098, 0.179, 14.927], [7.111, 11.3, 14.971], [3.081, 8.517, 14.992], [3.086, 5.726, 14.962], [7.105, 5.74, 14.991], [7.098, 8.511, 15.019], [5.057, 2.951, 15.795], [1.036, 2.958, 15.8], [5.046, 0.165, 15.815], [5.048, 11.294, 15.842], [1.037, 0.173, 15.828], [1.041, 11.295, 15.866], [5.039, 5.732, 15.86], [5.034, 8.514, 15.889], [1.038, 5.734, 15.873], [1.029, 8.51, 15.903], [7.961, 7.119, 16.429], [3.934, 7.118, 16.411], [7.958, 9.911, 16.413], [3.94, 9.915, 16.397], [7.968, 12.695, 16.38], [3.948, 12.688, 16.358], [7.959, 1.574, 16.34], [3.947, 1.564, 16.331], [7.958, 4.33, 16.369], [3.944, 4.325, 16.363], [1.876, 7.114, 17.328], [5.894, 7.121, 17.304], [1.884, 9.896, 17.329], [5.891, 9.907, 17.324], [1.888, 12.684, 17.29], [5.894, 12.684, 17.278], [1.883, 1.569, 17.258], [5.891, 1.554, 17.262], [1.88, 4.346, 17.288], [5.893, 4.336, 17.278], [7.953, 7.122, 18.23], [3.95, 7.123, 18.217], [7.95, 9.9, 18.227], [3.936, 9.899, 18.219], [7.959, 12.675, 18.187], [3.947, 12.674, 18.175], [7.954, 1.561, 18.16], [3.935, 1.561, 18.156], [7.948, 4.345, 18.187], [3.94, 4.346, 18.182], [1.038, 5.725, 18.744], [5.054, 5.727, 18.736], [1.037, 8.507, 18.765], [5.046, 8.507, 18.76], [1.034, 11.296, 18.741], [5.05, 11.298, 18.73], [1.042, 0.176, 18.7], [5.058, 0.171, 18.697], [1.029, 2.95, 18.697], [5.041, 2.948, 18.692], [7.109, 5.732, 19.641], [3.094, 5.727, 19.629], [7.11, 8.504, 19.66], [3.093, 8.516, 19.661], [7.105, 11.288, 19.645], [3.099, 11.298, 19.631], [7.112, 0.169, 19.589], [3.102, 0.167, 19.586], [7.105, 2.953, 19.608], [3.093, 2.943, 19.605], [1.033, 5.748, 20.563], [5.042, 5.743, 20.557], [1.027, 8.496, 20.582], [5.043, 8.5, 20.576], [1.035, 11.286, 20.554], [5.042, 11.29, 20.544], [1.038, 0.153, 20.514], [5.053, 0.154, 20.512], [1.033, 2.964, 20.503], [5.044, 2.952, 20.499]]}}, {"contact_face": "(101)", "contact_strains_percent": [4.4, -3.2], "area_angstrom2": 69.7, "formula": "B60Ge75Ru36", "electron_barrier_eV": 0.66, "hole_barrier_eV": -0.01, "interface_energy_J_per_m2": 1.3, "k_mesh": [4, 4, 1], "largest_force_eV_per_angstrom": 0.101, "relaxation_settled": true, "thickest_mixed_layer_angstrom": 0.0, "contact_atoms": 96, "contact_atoms_over_3.6_angstrom_from_the_semiconductors": 58, "structure_from_the_learned_potential": {"lattice_angstrom": [[0.0, 6.951, 0.0], [-10.033, -3.476, 0.0], [-0.694, -1.003, 37.022]], "species": ["Ru", "Ru", "Ru", "Ru", "Ru", "Ru", "B", "B", "B", "B", "B", "B", "B", "B", "B", "B", "B", "B", "Ru", "Ru", "Ru", "Ru", "Ru", "Ru", "Ge", "Ge", "Ge", "Ge", "Ge", "Ge", "Ge", "Ge", "Ge", "Ge", "Ge", "Ge", "Ge", "Ge", "Ge", "Ge", "Ge", "Ge", "Ge", "Ge", "Ge", "Ge", "Ge", "Ge", "Ge", "Ge", "Ge", "Ge", "Ge", "Ge", "Ge", "Ge", "Ge", "Ge", "Ge", "Ge", "Ge", "Ge", "Ge", "Ge", "Ge", "Ge", "Ge", "Ge", "Ge", "Ge", "Ge", "Ge", "Ge", "Ge", "Ge", "Ge", "Ge", "Ge", "Ge", "Ge", "Ge", "Ge", "Ge", "Ge", "Ge", "Ge", "Ge", "Ge", "Ge", "Ge", "Ge", "Ge", "Ge", "Ge", "Ge", "Ge", "Ge", "Ge", "Ge", "Ru", "Ru", "Ru", "Ru", "Ru", "Ru", "B", "B", "B", "B", "B", "B", "B", "B", "B", "B", "B", "B", "Ru", "Ru", "Ru", "Ru", "Ru", "Ru", "B", "B", "B", "B", "B", "B", "B", "B", "B", "B", "B", "B", "Ru", "Ru", "Ru", "Ru", "Ru", "Ru", "B", "B", "B", "B", "B", "B", "B", "B", "B", "B", "B", "B", "Ru", "Ru", "Ru", "Ru", "Ru", "Ru", "B", "B", "B", "B", "B", "B", "B", "B", "B", "B", "B", "B"], "cartesian_positions_angstrom": [[-0.903, 2.195, -15.122], [-4.241, -1.304, -15.091], [-7.56, 2.113, -15.058], [-4.742, 2.61, -14.705], [-8.061, -0.894, -14.683], [-1.368, 6.054, -14.649], [-4.706, 0.503, -13.983], [-8.026, 3.928, -13.961], [-2.674, 2.662, -13.952], [-6.014, -0.894, -13.935], [-9.315, 2.506, -13.938], [-1.367, 3.966, -13.937], [-1.851, 1.052, -13.49], [-3.189, -0.305, -13.436], [-5.166, 4.48, -13.419], [-9.832, -0.406, -13.41], [-8.464, 0.939, -13.401], [-6.497, 3.076, -13.391], [-9.857, -2.63, -12.922], [-3.112, 4.555, -12.791], [-6.4, 0.931, -12.749], [-3.598, 1.568, -12.382], [-0.222, 4.903, -12.367], [-6.952, -2.078, -12.367], [-1.86, -0.216, -11.465], [-4.77, -0.684, -11.302], [-5.573, 2.926, -11.266], [-9.958, -0.899, -11.2], [-8.044, 0.718, -10.938], [-8.764, 3.281, -10.929], [-2.292, 3.272, -10.876], [-4.073, -0.09, -8.794], [-9.996, -3.425, -8.714], [-5.987, 3.412, -8.721], [-8.008, 0.075, -8.531], [-2.074, 3.492, -8.476], [-2.05, 1.114, -7.842], [-7.999, -2.312, -7.815], [-5.959, 1.153, -7.767], [-0.018, 4.697, -7.781], [-4.083, 4.636, -7.761], [-8.027, -2.317, -5.325], [-4.013, 4.634, -5.325], [-6.02, 1.158, -5.325], [0.0, 4.634, -5.325], [-2.007, 1.158, -5.325], [-6.02, -1.158, -4.506], [-2.007, 5.793, -4.506], [-4.013, 2.317, -4.506], [-8.027, 2.317, -4.506], [0.0, 2.317, -4.506], [-6.02, -1.158, -2.048], [-2.007, 5.793, -2.048], [-4.013, 2.317, -2.048], [-8.027, 2.317, -2.048], [0.0, 2.317, -2.048], [-4.013, 0.0, -1.229], [0.0, 6.951, -1.229], [-2.007, 3.476, -1.229], [-6.02, 3.476, -1.229], [-8.027, 0.0, -1.229], [-4.013, 0.0, 1.229], [0.0, 6.951, 1.229], [-2.007, 3.476, 1.229], [-6.02, 3.476, 1.229], [-8.027, 0.0, 1.229], [-2.007, 1.158, 2.048], [-8.027, -2.317, 2.048], [0.0, 4.634, 2.048], [-4.013, 4.634, 2.048], [-6.02, 1.158, 2.048], [-2.007, 1.158, 4.506], [-8.027, -2.317, 4.506], [0.0, 4.634, 4.506], [-4.013, 4.634, 4.506], [-6.02, 1.158, 4.506], [0.0, 2.317, 5.325], [-6.02, -1.158, 5.325], [-8.027, 2.317, 5.325], [-2.007, 5.793, 5.325], [-4.013, 2.317, 5.325], [-10.007, -1.184, 7.705], [-1.979, 5.796, 7.804], [-4.046, 2.294, 7.827], [-6.018, -1.181, 7.821], [-8.04, 2.31, 7.822], [-1.964, 3.425, 8.488], [-8.061, -0.041, 8.63], [-3.98, -0.026, 8.657], [-6.077, 3.478, 8.746], [0.005, 0.059, 8.675], [-1.496, 3.297, 10.855], [-3.832, 0.47, 11.065], [-7.103, 3.998, 11.012], [-8.161, -0.192, 11.122], [-9.636, -2.805, 11.122], [-6.193, 1.219, 11.412], [-1.346, 5.682, 11.481], [-4.227, 4.094, 11.801], [-6.021, -1.14, 12.57], [-9.187, 2.154, 12.704], [-2.74, 2.179, 12.654], [-3.169, -0.785, 13.091], [-9.913, -0.824, 12.752], [-6.37, 2.93, 13.133], [-9.786, -2.881, 13.556], [-6.481, 0.696, 13.625], [-1.032, 6.14, 13.66], [-3.037, 4.036, 13.727], [-4.407, 2.671, 13.785], [-7.848, -0.677, 13.584], [-10.228, 1.031, 14.141], [-4.949, -0.212, 14.21], [-1.499, 3.184, 14.139], [-6.972, 4.707, 14.142], [-3.615, 1.058, 14.239], [-8.219, 3.258, 14.204], [-4.897, 4.642, 14.872], [-1.518, 1.075, 14.909], [-8.185, 1.094, 15.001], [-1.977, 5.002, 15.336], [-5.374, 1.542, 15.381], [-8.745, -1.84, 15.22], [-8.7, 2.94, 15.99], [-5.358, -0.545, 16.025], [-1.986, 2.897, 15.993], [-6.68, -1.885, 16.003], [-3.294, 1.541, 16.036], [-9.989, 1.548, 16.021], [-5.851, 3.467, 16.529], [-2.474, -0.054, 16.547], [-9.173, -0.034, 16.556], [-7.148, 2.109, 16.582], [-3.779, 5.569, 16.561], [-10.477, -1.402, 16.557], [-7.113, -0.051, 17.3], [-3.789, 3.45, 17.217], [-10.454, 3.423, 17.273], [-7.631, 3.946, 17.619], [-4.256, 0.409, 17.676], [-0.926, 3.877, 17.661], [-7.605, 1.779, 18.355], [-4.252, 5.246, 18.346], [-0.902, 1.76, 18.351], [-5.561, 3.901, 18.347], [-2.204, 0.404, 18.378], [-8.902, 0.409, 18.381], [-4.74, 2.304, 18.87], [-1.385, 5.762, 18.898], [-8.08, -1.181, 18.902], [-6.04, 0.944, 18.907], [-2.696, 4.413, 18.897], [-9.385, -2.548, 18.915], [-6.015, -1.195, 19.609], [-2.686, 2.3, 19.575], [-9.361, 2.268, 19.627], [-6.522, 2.767, 19.972], [-3.165, -0.742, 20.016], [-9.861, -0.738, 20.006], [-6.502, 0.621, 20.686], [-3.166, 4.092, 20.686], [-9.844, -2.868, 20.704], [-4.464, 2.756, 20.697], [-1.111, 6.213, 20.727], [-7.797, -0.745, 20.718], [-3.644, 1.169, 21.224], [-10.317, 1.137, 21.241], [-6.976, 4.616, 21.241], [-4.943, -0.202, 21.241], [-1.608, 3.268, 21.244], [-8.282, 3.245, 21.261]]}, "structure_relaxed_in_r2scan": {"lattice_angstrom": [[0.0, 6.951, 0.0], [-10.033, -3.476, 0.0], [-0.753, -1.034, 37.025]], "species": ["Ru", "Ru", "Ru", "Ru", "Ru", "Ru", "B", "B", "B", "B", "B", "B", "B", "B", "B", "B", "B", "B", "Ru", "Ru", "Ru", "Ru", "Ru", "Ru", "Ge", "Ge", "Ge", "Ge", "Ge", "Ge", "Ge", "Ge", "Ge", "Ge", "Ge", "Ge", "Ge", "Ge", "Ge", "Ge", "Ge", "Ge", "Ge", "Ge", "Ge", "Ge", "Ge", "Ge", "Ge", "Ge", "Ge", "Ge", "Ge", "Ge", "Ge", "Ge", "Ge", "Ge", "Ge", "Ge", "Ge", "Ge", "Ge", "Ge", "Ge", "Ge", "Ge", "Ge", "Ge", "Ge", "Ge", "Ge", "Ge", "Ge", "Ge", "Ge", "Ge", "Ge", "Ge", "Ge", "Ge", "Ge", "Ge", "Ge", "Ge", "Ge", "Ge", "Ge", "Ge", "Ge", "Ge", "Ge", "Ge", "Ge", "Ge", "Ge", "Ge", "Ge", "Ge", "Ru", "Ru", "Ru", "Ru", "Ru", "Ru", "B", "B", "B", "B", "B", "B", "B", "B", "B", "B", "B", "B", "Ru", "Ru", "Ru", "Ru", "Ru", "Ru", "B", "B", "B", "B", "B", "B", "B", "B", "B", "B", "B", "B", "Ru", "Ru", "Ru", "Ru", "Ru", "Ru", "B", "B", "B", "B", "B", "B", "B", "B", "B", "B", "B", "B", "Ru", "Ru", "Ru", "Ru", "Ru", "Ru", "B", "B", "B", "B", "B", "B", "B", "B", "B", "B", "B", "B"], "cartesian_positions_angstrom": [[-0.841, 2.211, -15.121], [-4.176, -1.266, -15.094], [-7.491, 2.15, -15.065], [-4.662, 2.624, -14.691], [-7.993, -0.88, -14.658], [-1.295, 6.081, -14.65], [-4.631, 0.516, -13.973], [-7.941, 3.942, -13.942], [-2.598, 2.667, -13.932], [-5.936, -0.888, -13.925], [-9.249, 2.545, -13.958], [-1.298, 3.983, -13.945], [-1.763, 1.06, -13.421], [-3.108, -0.29, -13.421], [-5.084, 4.487, -13.417], [-9.777, -0.38, -13.402], [-8.403, 0.97, -13.382], [-6.421, 3.085, -13.372], [-9.753, -2.594, -12.9], [-3.042, 4.553, -12.817], [-6.336, 0.939, -12.756], [-3.559, 1.6, -12.348], [-0.167, 4.96, -12.386], [-6.833, -2.07, -12.355], [-1.796, -0.203, -11.388], [-4.704, -0.648, -11.318], [-5.613, 2.877, -11.2], [-10.003, -0.791, -11.197], [-8.052, 0.9, -10.967], [-8.902, 3.34, -10.834], [-2.35, 3.291, -10.843], [-4.132, -0.114, -8.797], [-10.058, -3.428, -8.626], [-6.036, 3.372, -8.694], [-8.1, 0.05, -8.603], [-2.123, 3.49, -8.459], [-2.113, 1.105, -7.84], [-8.03, -2.322, -7.813], [-6.032, 1.096, -7.779], [-0.063, 4.671, -7.776], [-4.128, 4.618, -7.754], [-8.027, -2.317, -5.325], [-4.013, 4.634, -5.325], [-6.02, 1.158, -5.325], [0.0, 4.634, -5.325], [-2.007, 1.158, -5.325], [-6.02, -1.158, -4.506], [-2.007, 5.793, -4.506], [-4.013, 2.317, -4.506], [-8.027, 2.317, -4.506], [0.0, 2.317, -4.506], [-6.02, -1.158, -2.048], [-2.007, 5.793, -2.048], [-4.013, 2.317, -2.048], [-8.027, 2.317, -2.048], [0.0, 2.317, -2.048], [-4.013, 0.0, -1.229], [0.0, 6.951, -1.229], [-2.007, 3.476, -1.229], [-6.02, 3.476, -1.229], [-8.027, 0.0, -1.229], [-4.013, 0.0, 1.229], [0.0, 6.951, 1.229], [-2.007, 3.476, 1.229], [-6.02, 3.476, 1.229], [-8.027, 0.0, 1.229], [-2.007, 1.158, 2.048], [-8.027, -2.317, 2.048], [0.0, 4.634, 2.048], [-4.013, 4.634, 2.048], [-6.02, 1.158, 2.048], [-2.007, 1.158, 4.506], [-8.027, -2.317, 4.506], [0.0, 4.634, 4.506], [-4.013, 4.634, 4.506], [-6.02, 1.158, 4.506], [0.0, 2.317, 5.325], [-6.02, -1.158, 5.325], [-8.027, 2.317, 5.325], [-2.007, 5.793, 5.325], [-4.013, 2.317, 5.325], [-9.996, -1.176, 7.699], [-1.969, 5.789, 7.791], [-4.044, 2.289, 7.824], [-6.015, -1.191, 7.818], [-8.038, 2.291, 7.813], [-1.955, 3.422, 8.474], [-8.037, -0.061, 8.635], [-3.969, -0.048, 8.636], [-6.08, 3.456, 8.729], [0.011, 0.054, 8.631], [-1.479, 3.271, 10.845], [-3.817, 0.446, 11.04], [-7.079, 3.957, 11.009], [-8.127, -0.211, 11.137], [-9.63, -2.842, 11.085], [-6.146, 1.194, 11.452], [-1.347, 5.671, 11.466], [-4.246, 4.118, 11.747], [-6.016, -1.194, 12.612], [-9.208, 2.157, 12.717], [-2.743, 2.226, 12.659], [-3.158, -0.722, 13.134], [-9.903, -0.844, 12.746], [-6.422, 2.918, 13.182], [-9.804, -2.897, 13.575], [-6.472, 0.67, 13.64], [-1.053, 6.136, 13.65], [-3.068, 4.07, 13.706], [-4.445, 2.692, 13.748], [-7.851, -0.688, 13.6], [-10.246, 1.034, 14.154], [-4.954, -0.213, 14.24], [-1.512, 3.208, 14.122], [-6.984, 4.703, 14.192], [-3.656, 1.097, 14.237], [-8.251, 3.277, 14.221], [-4.906, 4.645, 14.904], [-1.555, 1.087, 14.897], [-8.191, 1.135, 14.987], [-1.988, 4.986, 15.349], [-5.384, 1.537, 15.423], [-8.764, -1.861, 15.26], [-8.712, 2.951, 16.01], [-5.361, -0.549, 16.047], [-1.997, 2.899, 16.001], [-6.693, -1.89, 16.025], [-3.314, 1.542, 16.048], [-9.992, 1.545, 16.023], [-5.857, 3.469, 16.545], [-2.483, -0.051, 16.556], [-9.177, -0.024, 16.562], [-7.156, 2.11, 16.594], [-3.785, 5.565, 16.568], [-10.496, -1.407, 16.558], [-7.116, -0.035, 17.303], [-3.793, 3.445, 17.234], [-10.461, 3.434, 17.263], [-7.64, 3.92, 17.652], [-4.257, 0.397, 17.697], [-0.927, 3.856, 17.673], [-7.604, 1.775, 18.373], [-4.248, 5.237, 18.364], [-0.902, 1.755, 18.364], [-5.565, 3.896, 18.364], [-2.205, 0.398, 18.384], [-8.905, 0.405, 18.39], [-4.741, 2.301, 18.89], [-1.386, 5.759, 18.904], [-8.081, -1.176, 18.915], [-6.038, 0.945, 18.914], [-2.694, 4.413, 18.904], [-9.389, -2.548, 18.923], [-6.016, -1.179, 19.616], [-2.684, 2.303, 19.583], [-9.352, 2.287, 19.624], [-6.521, 2.751, 19.994], [-3.165, -0.749, 20.024], [-9.86, -0.749, 20.022], [-6.489, 0.621, 20.705], [-3.154, 4.088, 20.704], [-9.834, -2.869, 20.722], [-4.456, 2.748, 20.713], [-1.103, 6.204, 20.728], [-7.794, -0.756, 20.736], [-3.632, 1.155, 21.237], [-10.312, 1.137, 21.247], [-6.974, 4.612, 21.251], [-4.933, -0.208, 21.249], [-1.602, 3.264, 21.252], [-8.274, 3.241, 21.274]]}}, {"contact_face": "(101)", "contact_strains_percent": [4.4, -3.2], "area_angstrom2": 69.7, "formula": "B60Ge75Ru36", "electron_barrier_eV": 0.66, "hole_barrier_eV": -0.01, "interface_energy_J_per_m2": 1.34, "k_mesh": [4, 4, 1], "largest_force_eV_per_angstrom": 0.042, "relaxation_settled": true, "thickest_mixed_layer_angstrom": 0.0, "contact_atoms": 96, "contact_atoms_over_3.6_angstrom_from_the_semiconductors": 57, "structure_from_the_learned_potential": {"lattice_angstrom": [[0.0, 6.951, 0.0], [-10.033, -3.476, 0.0], [-4.293, 1.513, 37.022]], "species": ["Ru", "Ru", "Ru", "Ru", "Ru", "Ru", "B", "B", "B", "B", "B", "B", "B", "B", "B", "B", "B", "B", "Ru", "Ru", "Ru", "Ru", "Ru", "Ru", "Ge", "Ge", "Ge", "Ge", "Ge", "Ge", "Ge", "Ge", "Ge", "Ge", "Ge", "Ge", "Ge", "Ge", "Ge", "Ge", "Ge", "Ge", "Ge", "Ge", "Ge", "Ge", "Ge", "Ge", "Ge", "Ge", "Ge", "Ge", "Ge", "Ge", "Ge", "Ge", "Ge", "Ge", "Ge", "Ge", "Ge", "Ge", "Ge", "Ge", "Ge", "Ge", "Ge", "Ge", "Ge", "Ge", "Ge", "Ge", "Ge", "Ge", "Ge", "Ge", "Ge", "Ge", "Ge", "Ge", "Ge", "Ge", "Ge", "Ge", "Ge", "Ge", "Ge", "Ge", "Ge", "Ge", "Ge", "Ge", "Ge", "Ge", "Ge", "Ge", "Ge", "Ge", "Ge", "Ru", "Ru", "Ru", "Ru", "Ru", "Ru", "B", "B", "B", "B", "B", "B", "B", "B", "B", "B", "B", "B", "Ru", "Ru", "Ru", "Ru", "Ru", "Ru", "B", "B", "B", "B", "B", "B", "B", "B", "B", "B", "B", "B", "Ru", "Ru", "Ru", "Ru", "Ru", "Ru", "B", "B", "B", "B", "B", "B", "B", "B", "B", "B", "B", "B", "Ru", "Ru", "Ru", "Ru", "Ru", "Ru", "B", "B", "B", "B", "B", "B", "B", "B", "B", "B", "B", "B"], "cartesian_positions_angstrom": [[-3.425, 4.965, -15.402], [-0.019, 1.476, -15.359], [-6.792, 1.572, -15.252], [-6.231, 4.512, -15.03], [-9.604, 1.028, -14.919], [-2.945, 1.111, -14.901], [-1.668, 4.484, -14.257], [-6.268, -0.278, -14.229], [-3.002, 3.209, -14.237], [-5.021, 1.176, -14.174], [-9.575, 3.136, -14.163], [-8.272, -2.495, -14.158], [-2.453, 6.099, -13.814], [-1.085, 0.516, -13.754], [-9.116, -0.868, -13.664], [-4.535, 4.105, -13.662], [-5.899, 2.736, -13.613], [-7.833, 0.536, -13.581], [-4.417, -0.598, -13.164], [-1.226, 2.647, -13.123], [-7.957, 2.584, -12.78], [-7.235, -1.373, -12.728], [-0.788, 5.622, -12.672], [-4.074, 2.271, -12.597], [-2.287, 0.563, -11.834], [-9.46, -1.229, -11.464], [-4.249, 4.629, -11.47], [-6.198, 3.192, -11.135], [-7.77, 0.628, -11.099], [-1.868, 3.923, -11.087], [-5.208, 0.43, -11.057], [-9.544, 3.314, -10.903], [-4.089, -0.024, -8.777], [-1.973, 3.464, -8.664], [-6.046, 3.386, -8.632], [-7.993, 0.09, -8.622], [-9.971, 3.42, -8.523], [-2.029, 1.116, -7.883], [-4.025, 4.609, -7.859], [-7.993, -2.286, -7.803], [-10.03, 1.117, -7.745], [-5.984, 1.128, -7.71], [-8.027, -2.317, -5.325], [-4.013, 4.634, -5.325], [-6.02, 1.158, -5.325], [0.0, 4.634, -5.325], [-2.007, 1.158, -5.325], [-6.02, -1.158, -4.506], [-2.007, 5.793, -4.506], [-4.013, 2.317, -4.506], [-8.027, 2.317, -4.506], [0.0, 2.317, -4.506], [-6.02, -1.158, -2.048], [-2.007, 5.793, -2.048], [-4.013, 2.317, -2.048], [-8.027, 2.317, -2.048], [0.0, 2.317, -2.048], [-4.013, 0.0, -1.229], [0.0, 6.951, -1.229], [-2.007, 3.476, -1.229], [-6.02, 3.476, -1.229], [-8.027, 0.0, -1.229], [-4.013, 0.0, 1.229], [0.0, 6.951, 1.229], [-2.007, 3.476, 1.229], [-6.02, 3.476, 1.229], [-8.027, 0.0, 1.229], [-2.007, 1.158, 2.048], [-8.027, -2.317, 2.048], [0.0, 4.634, 2.048], [-4.013, 4.634, 2.048], [-6.02, 1.158, 2.048], [-2.007, 1.158, 4.506], [-8.027, -2.317, 4.506], [0.0, 4.634, 4.506], [-4.013, 4.634, 4.506], [-6.02, 1.158, 4.506], [0.0, 2.317, 5.325], [-6.02, -1.158, 5.325], [-8.027, 2.317, 5.325], [-2.007, 5.793, 5.325], [-4.013, 2.317, 5.325], [-8.066, 2.347, 7.715], [-3.988, 2.272, 7.797], [-10.031, -1.076, 7.804], [-6.059, -1.139, 7.809], [-2.007, 5.826, 7.864], [-6.034, 3.44, 8.51], [-9.982, -3.372, 8.642], [-8.04, 0.098, 8.671], [-4.068, -0.039, 8.736], [-2.032, 3.515, 8.758], [-3.695, 3.874, 10.774], [-8.791, 3.671, 10.854], [-6.261, 3.248, 10.992], [-7.991, 0.437, 11.214], [-4.586, -0.305, 11.256], [-1.061, 3.188, 11.326], [-1.658, 0.038, 11.444], [-9.94, 1.806, 12.303], [-6.692, -1.498, 12.372], [-3.215, 1.942, 12.399], [-6.106, 1.397, 12.698], [-2.785, 4.942, 12.786], [-9.588, -2.113, 12.821], [-6.161, 3.559, 13.315], [-4.863, 4.917, 13.39], [-8.168, 1.43, 13.387], [-9.516, 0.026, 13.408], [-2.878, 0.088, 13.453], [-1.54, 1.469, 13.514], [-9.021, 3.019, 13.882], [-7.742, -2.548, 13.903], [-5.712, -0.439, 13.932], [-4.409, 0.945, 13.946], [-1.035, 4.401, 13.949], [-2.364, 3.089, 13.966], [-1.034, 6.508, 14.623], [-4.434, 3.05, 14.663], [-7.764, -0.422, 14.689], [-7.253, 2.584, 15.008], [-3.942, -0.875, 15.07], [-0.585, 2.63, 15.11], [-7.279, -2.249, 15.726], [-0.588, 4.722, 15.757], [-3.952, 1.246, 15.756], [-9.299, 2.596, 15.746], [-2.651, 2.611, 15.78], [-5.98, -0.881, 15.774], [-0.096, 0.715, 16.272], [-3.461, 4.201, 16.289], [-6.799, 0.722, 16.292], [-8.835, -1.41, 16.304], [-2.154, 5.543, 16.298], [-5.508, 2.074, 16.304], [-8.857, 0.749, 17.022], [-2.16, 0.713, 16.974], [-5.515, 4.195, 17.006], [-8.346, 3.716, 17.364], [-1.68, 3.752, 17.403], [-5.023, 0.269, 17.414], [-8.373, -1.081, 18.083], [-1.694, 5.867, 18.086], [-5.04, 2.391, 18.103], [-0.383, 0.273, 18.086], [-3.734, 3.746, 18.116], [-7.079, 0.281, 18.124], [-1.206, 1.866, 18.61], [-4.547, 5.339, 18.631], [-7.899, 1.878, 18.649], [-9.943, -0.245, 18.636], [-3.242, -0.256, 18.646], [-6.593, 3.226, 18.654], [-9.972, 1.924, 19.373], [-3.262, 1.858, 19.332], [-6.597, -1.603, 19.334], [-9.449, -2.075, 19.687], [-2.766, 4.892, 19.739], [-6.13, 1.428, 19.778], [-9.486, 0.087, 20.41], [-2.786, 0.057, 20.443], [-6.119, 3.552, 20.439], [-1.478, 1.421, 20.436], [-4.816, 4.883, 20.461], [-8.194, 1.447, 20.466], [-2.294, 3.004, 20.975], [-5.635, -0.474, 20.968], [-9.02, 3.046, 20.991], [-1.006, 4.394, 21.004], [-4.324, 0.882, 21.006], [-7.699, -2.563, 20.969]]}, "structure_relaxed_in_r2scan": {"lattice_angstrom": [[0.0, 6.951, 0.0], [-10.033, -3.476, 0.0], [-4.294, 1.491, 37.037]], "species": ["Ru", "Ru", "Ru", "Ru", "Ru", "Ru", "B", "B", "B", "B", "B", "B", "B", "B", "B", "B", "B", "B", "Ru", "Ru", "Ru", "Ru", "Ru", "Ru", "Ge", "Ge", "Ge", "Ge", "Ge", "Ge", "Ge", "Ge", "Ge", "Ge", "Ge", "Ge", "Ge", "Ge", "Ge", "Ge", "Ge", "Ge", "Ge", "Ge", "Ge", "Ge", "Ge", "Ge", "Ge", "Ge", "Ge", "Ge", "Ge", "Ge", "Ge", "Ge", "Ge", "Ge", "Ge", "Ge", "Ge", "Ge", "Ge", "Ge", "Ge", "Ge", "Ge", "Ge", "Ge", "Ge", "Ge", "Ge", "Ge", "Ge", "Ge", "Ge", "Ge", "Ge", "Ge", "Ge", "Ge", "Ge", "Ge", "Ge", "Ge", "Ge", "Ge", "Ge", "Ge", "Ge", "Ge", "Ge", "Ge", "Ge", "Ge", "Ge", "Ge", "Ge", "Ge", "Ru", "Ru", "Ru", "Ru", "Ru", "Ru", "B", "B", "B", "B", "B", "B", "B", "B", "B", "B", "B", "B", "Ru", "Ru", "Ru", "Ru", "Ru", "Ru", "B", "B", "B", "B", "B", "B", "B", "B", "B", "B", "B", "B", "Ru", "Ru", "Ru", "Ru", "Ru", "Ru", "B", "B", "B", "B", "B", "B", "B", "B", "B", "B", "B", "B", "Ru", "Ru", "Ru", "Ru", "Ru", "Ru", "B", "B", "B", "B", "B", "B", "B", "B", "B", "B", "B", "B"], "cartesian_positions_angstrom": [[-3.451, 4.986, -15.465], [-0.052, 1.497, -15.387], [-6.833, 1.588, -15.308], [-6.263, 4.592, -15.017], [-9.66, 1.07, -14.933], [-2.975, 1.141, -14.95], [-1.727, 4.555, -14.269], [-6.328, -0.221, -14.26], [-3.018, 3.238, -14.283], [-5.054, 1.196, -14.243], [-9.611, 3.194, -14.156], [-8.316, -2.457, -14.183], [-2.518, 6.147, -13.776], [-1.135, 0.58, -13.744], [-9.162, -0.833, -13.669], [-4.541, 4.105, -13.688], [-5.918, 2.754, -13.642], [-7.875, 0.559, -13.61], [-4.505, -0.593, -13.23], [-1.235, 2.736, -13.167], [-7.962, 2.61, -12.781], [-7.283, -1.331, -12.746], [-0.805, 5.69, -12.693], [-4.082, 2.234, -12.669], [-2.287, 0.634, -11.782], [-9.47, -1.26, -11.47], [-4.175, 4.609, -11.529], [-6.177, 3.234, -11.169], [-7.71, 0.619, -11.096], [-1.819, 3.955, -11.06], [-5.135, 0.422, -11.051], [-9.556, 3.274, -10.885], [-4.111, -0.019, -8.74], [-1.967, 3.472, -8.642], [-6.042, 3.398, -8.651], [-8.02, 0.098, -8.615], [-9.979, 3.431, -8.506], [-2.041, 1.118, -7.871], [-4.026, 4.607, -7.854], [-7.987, -2.284, -7.808], [-10.032, 1.126, -7.728], [-6.008, 1.145, -7.713], [-8.027, -2.317, -5.325], [-4.013, 4.634, -5.325], [-6.02, 1.158, -5.325], [0.0, 4.634, -5.325], [-2.007, 1.158, -5.325], [-6.02, -1.158, -4.506], [-2.007, 5.793, -4.506], [-4.013, 2.317, -4.506], [-8.027, 2.317, -4.506], [0.0, 2.317, -4.506], [-6.02, -1.158, -2.048], [-2.007, 5.793, -2.048], [-4.013, 2.317, -2.048], [-8.027, 2.317, -2.048], [0.0, 2.317, -2.048], [-4.013, 0.0, -1.229], [0.0, 6.951, -1.229], [-2.007, 3.476, -1.229], [-6.02, 3.476, -1.229], [-8.027, 0.0, -1.229], [-4.013, 0.0, 1.229], [0.0, 6.951, 1.229], [-2.007, 3.476, 1.229], [-6.02, 3.476, 1.229], [-8.027, 0.0, 1.229], [-2.007, 1.158, 2.048], [-8.027, -2.317, 2.048], [0.0, 4.634, 2.048], [-4.013, 4.634, 2.048], [-6.02, 1.158, 2.048], [-2.007, 1.158, 4.506], [-8.027, -2.317, 4.506], [0.0, 4.634, 4.506], [-4.013, 4.634, 4.506], [-6.02, 1.158, 4.506], [0.0, 2.317, 5.325], [-6.02, -1.158, 5.325], [-8.027, 2.317, 5.325], [-2.007, 5.793, 5.325], [-4.013, 2.317, 5.325], [-7.992, 2.318, 7.716], [-3.956, 2.253, 7.8], [-9.998, -1.081, 7.793], [-6.011, -1.148, 7.816], [-1.971, 5.811, 7.852], [-5.975, 3.442, 8.542], [-9.929, -3.402, 8.548], [-8.002, 0.068, 8.682], [-4.024, -0.056, 8.762], [-1.994, 3.489, 8.705], [-3.66, 3.832, 10.729], [-8.86, 3.623, 10.782], [-6.374, 3.243, 11.013], [-8.056, 0.443, 11.218], [-4.593, -0.341, 11.284], [-1.053, 3.185, 11.313], [-1.647, 0.054, 11.34], [-9.989, 1.852, 12.33], [-6.697, -1.473, 12.363], [-3.254, 1.905, 12.37], [-6.153, 1.352, 12.749], [-2.797, 4.906, 12.795], [-9.583, -2.114, 12.77], [-6.182, 3.569, 13.286], [-4.88, 4.918, 13.351], [-8.207, 1.435, 13.383], [-9.545, 0.033, 13.385], [-2.882, 0.058, 13.426], [-1.544, 1.446, 13.454], [-9.044, 3.038, 13.887], [-7.763, -2.546, 13.874], [-5.712, -0.448, 13.934], [-4.405, 0.925, 13.927], [-1.056, 4.398, 13.954], [-2.37, 3.064, 13.936], [-1.066, 6.522, 14.648], [-4.437, 3.038, 14.627], [-7.774, -0.414, 14.664], [-7.279, 2.624, 15.017], [-3.957, -0.873, 15.073], [-0.6, 2.619, 15.087], [-7.303, -2.232, 15.716], [-0.608, 4.727, 15.75], [-3.967, 1.246, 15.744], [-9.32, 2.612, 15.742], [-2.664, 2.607, 15.761], [-5.998, -0.873, 15.764], [-0.12, 0.72, 16.276], [-3.477, 4.192, 16.277], [-6.816, 0.734, 16.276], [-8.85, -1.388, 16.288], [-2.167, 5.554, 16.291], [-5.52, 2.08, 16.281], [-8.88, 0.748, 17.003], [-2.19, 0.72, 16.979], [-5.533, 4.194, 16.976], [-8.366, 3.761, 17.367], [-1.698, 3.763, 17.398], [-5.04, 0.291, 17.403], [-8.396, -1.062, 18.078], [-1.721, 5.878, 18.084], [-5.06, 2.402, 18.092], [-0.406, 0.288, 18.083], [-3.757, 3.752, 18.103], [-7.1, 0.292, 18.105], [-1.236, 1.871, 18.61], [-4.572, 5.344, 18.618], [-7.927, 1.887, 18.631], [-9.965, -0.236, 18.624], [-3.268, -0.248, 18.639], [-6.612, 3.228, 18.632], [-10.006, 1.901, 19.344], [-3.292, 1.852, 19.328], [-6.618, -1.612, 19.303], [-9.479, -2.042, 19.696], [-2.797, 4.908, 19.745], [-6.154, 1.436, 19.761], [-9.519, 0.097, 20.404], [-2.83, 0.065, 20.445], [-6.147, 3.557, 20.431], [-1.507, 1.447, 20.438], [-4.848, 4.897, 20.448], [-8.221, 1.458, 20.448], [-2.323, 3.016, 20.978], [-5.678, -0.462, 20.955], [-9.055, 3.048, 20.968], [-1.043, 4.418, 20.988], [-4.362, 0.898, 21.003], [-7.723, -2.559, 20.948]]}}, {"contact_face": "(100)", "contact_strains_percent": [-0.2, -0.6], "area_angstrom2": 111.6, "formula": "B120Ge113Ru60", "electron_barrier_eV": 0.68, "hole_barrier_eV": -0.02, "interface_energy_J_per_m2": 1.88, "k_mesh": [4, 2, 1], "largest_force_eV_per_angstrom": 0.091, "relaxation_settled": true, "thickest_mixed_layer_angstrom": 0.0, "contact_atoms": 180, "contact_atoms_over_3.6_angstrom_from_the_semiconductors": 109, "structure_from_the_learned_potential": {"lattice_angstrom": [[8.027, 0.0, 0.0], [0.0, 13.902, 0.0], [3.025, 6.87, 38.18]], "species": ["B", "Ru", "Ru", "B", "B", "B", "Ru", "Ru", "Ru", "Ru", "B", "B", "B", "B", "B", "B", "B", "B", "Ru", "Ru", "B", "B", "B", "Ru", "B", "B", "B", "B", "B", "Ru", "Ru", "Ru", "B", "B", "B", "B", "B", "Ru", "Ru", "Ru", "Ru", "Ru", "B", "Ru", "B", "B", "B", "B", "B", "B", "B", "B", "Ge", "B", "Ge", "Ge", "Ge", "Ge", "Ge", "Ge", "Ge", "Ge", "Ge", "Ge", "Ge", "Ge", "Ge", "Ge", "Ge", "Ge", "Ge", "Ge", "Ge", "Ge", "Ge", "Ge", "Ge", "Ge", "Ge", "Ge", "Ge", "Ge", "Ge", "Ge", "Ge", "Ge", "Ge", "Ge", "Ge", "Ge", "Ge", "Ge", "Ge", "Ge", "Ge", "Ge", "Ge", "Ge", "Ge", "Ge", "Ge", "Ge", "Ge", "Ge", "Ge", "Ge", "Ge", "Ge", "Ge", "Ge", "Ge", "Ge", "Ge", "Ge", "Ge", "Ge", "Ge", "Ge", "Ge", "Ge", "Ge", "Ge", "Ge", "Ge", "Ge", "Ge", "Ge", "Ge", "Ge", "Ge", "Ge", "Ge", "Ge", "Ge", "Ge", "Ge", "Ge", "Ge", "Ge", "Ge", "Ge", "Ge", "Ge", "Ge", "Ge", "Ge", "Ge", "Ge", "Ge", "Ge", "Ge", "Ge", "Ge", "Ge", "Ge", "Ge", "Ge", "Ge", "Ge", "Ge", "Ge", "Ge", "Ge", "Ge", "Ge", "Ge", "B", "B", "B", "B", "B", "B", "B", "B", "B", "B", "B", "Ru", "Ru", "Ru", "B", "Ru", "Ru", "Ru", "B", "Ru", "B", "B", "Ru", "Ru", "B", "B", "B", "B", "Ru", "B", "B", "B", "B", "B", "Ru", "Ru", "B", "B", "B", "B", "B", "B", "B", "B", "Ru", "B", "B", "Ru", "Ru", "B", "Ru", "B", "B", "Ru", "Ru", "Ru", "Ru", "Ru", "Ru", "Ru", "Ru", "B", "B", "B", "B", "B", "B", "B", "B", "B", "B", "B", "B", "B", "B", "B", "B", "B", "B", "Ru", "Ru", "Ru", "Ru", "Ru", "Ru", "B", "B", "B", "B", "B", "B", "Ru", "Ru", "Ru", "Ru", "Ru", "Ru", "B", "B", "B", "B", "B", "B", "B", "B", "B", "B", "B", "B", "B", "B", "B", "B", "B", "B", "Ru", "Ru", "Ru", "Ru", "Ru", "Ru", "B", "B", "B", "B", "B", "B"], "cartesian_positions_angstrom": [[5.014, 7.86, -15.566], [3.06, 8.757, -15.578], [7.071, 8.766, -15.552], [5.028, 5.033, -15.531], [5.0, 9.672, -15.528], [1.01, 5.045, -15.533], [3.075, 4.133, -15.511], [3.08, 13.406, -15.487], [7.089, 13.4, -15.477], [7.089, 4.139, -15.515], [1.003, 7.858, -15.534], [5.023, 12.483, -15.465], [1.0, 9.678, -15.476], [1.012, 12.478, -15.437], [5.016, 3.206, -15.433], [1.004, 3.211, -15.433], [5.024, 0.426, -15.411], [1.008, 0.423, -15.405], [1.906, 6.458, -14.2], [5.909, 6.476, -14.154], [3.94, 7.375, -14.144], [3.954, 5.564, -14.12], [7.962, 5.6, -14.097], [5.867, 11.012, -14.054], [7.963, 7.43, -14.086], [3.932, 11.929, -14.04], [7.918, 11.903, -14.015], [7.922, 10.064, -14.026], [3.923, 10.07, -14.028], [1.865, 11.025, -13.97], [5.854, 1.852, -13.943], [1.843, 1.853, -13.936], [3.916, 0.922, -13.947], [7.925, 0.913, -13.94], [3.917, 2.784, -13.906], [7.93, 2.783, -13.909], [1.006, 12.502, -12.738], [3.018, 13.272, -12.687], [7.044, 13.256, -12.663], [6.998, 4.34, -12.674], [6.924, 8.643, -12.677], [3.01, 4.354, -12.662], [5.031, 12.466, -12.646], [3.093, 8.605, -12.636], [4.981, 9.504, -12.616], [4.977, 0.309, -12.584], [4.991, 3.486, -12.588], [0.962, 0.323, -12.568], [0.956, 5.261, -12.597], [0.97, 3.477, -12.577], [4.985, 5.285, -12.589], [4.991, 7.653, -12.598], [0.962, 9.51, -12.024], [1.934, 6.548, -12.008], [6.054, 10.932, -11.29], [7.813, 6.623, -11.275], [3.135, 11.007, -11.27], [3.845, 6.534, -11.124], [1.992, 2.53, -10.926], [6.045, 2.555, -10.925], [3.895, 0.913, -10.784], [7.901, 0.89, -10.767], [2.088, 10.483, -8.843], [8.006, 6.888, -8.767], [6.061, 10.483, -8.754], [4.002, 6.897, -8.686], [1.943, 3.439, -8.59], [5.967, 3.442, -8.586], [4.028, 0.037, -8.51], [0.012, 0.036, -8.499], [1.991, 8.127, -7.914], [6.033, 8.11, -7.897], [0.06, 11.569, -7.848], [4.047, 11.578, -7.801], [7.977, 4.626, -7.799], [3.962, 4.607, -7.794], [2.017, 1.168, -7.691], [6.026, 1.17, -7.69], [6.02, 8.11, -5.325], [2.007, 8.11, -5.325], [8.027, 11.585, -5.325], [6.02, 1.158, -5.325], [4.013, 11.585, -5.325], [2.007, 1.158, -5.325], [8.027, 4.634, -5.325], [4.013, 4.634, -5.325], [0.0, 9.268, -4.506], [4.013, 9.268, -4.506], [2.007, 12.744, -4.506], [0.0, 2.317, -4.506], [6.02, 12.744, -4.506], [4.013, 2.317, -4.506], [2.007, 5.793, -4.506], [6.02, 5.793, -4.506], [8.027, 9.268, -2.048], [4.013, 9.268, -2.048], [2.007, 12.744, -2.048], [8.027, 2.317, -2.048], [6.02, 12.744, -2.048], [4.013, 2.317, -2.048], [2.007, 5.793, -2.048], [6.02, 5.793, -2.048], [2.007, 10.427, -1.229], [6.02, 10.427, -1.229], [4.013, 13.902, -1.229], [2.007, 3.476, -1.229], [0.0, 13.902, -1.229], [6.02, 3.476, -1.229], [4.013, 6.951, -1.229], [0.0, 6.951, -1.229], [2.007, 10.427, 1.229], [6.02, 10.427, 1.229], [4.013, 13.902, 1.229], [2.007, 3.476, 1.229], [8.027, 13.902, 1.229], [6.02, 3.476, 1.229], [4.013, 6.951, 1.229], [8.027, 6.951, 1.229], [4.013, 11.585, 2.048], [0.0, 11.585, 2.048], [6.02, 1.158, 2.048], [4.013, 4.634, 2.048], [2.007, 1.158, 2.048], [0.0, 4.634, 2.048], [6.02, 8.11, 2.048], [2.007, 8.11, 2.048], [4.013, 11.585, 4.506], [8.027, 11.585, 4.506], [6.02, 1.158, 4.506], [4.013, 4.634, 4.506], [2.007, 1.158, 4.506], [8.027, 4.634, 4.506], [6.02, 8.11, 4.506], [2.007, 8.11, 4.506], [6.02, 12.744, 5.325], [2.007, 12.744, 5.325], [0.0, 2.317, 5.325], [6.02, 5.793, 5.325], [4.013, 2.317, 5.325], [2.007, 5.793, 5.325], [0.0, 9.268, 5.325], [4.013, 9.268, 5.325], [4.08, 2.357, 7.702], [0.036, 2.36, 7.701], [6.0, 12.736, 7.792], [1.981, 12.705, 7.794], [2.008, 5.779, 7.803], [6.023, 5.753, 7.818], [7.984, 9.267, 7.878], [3.934, 9.295, 7.929], [-0.006, 0.047, 8.474], [3.986, 0.048, 8.483], [2.064, 3.437, 8.559], [6.079, 3.426, 8.665], [4.012, 6.898, 8.68], [-0.0, 6.892, 8.694], [5.969, 10.468, 8.76], [1.883, 10.476, 8.869], [0.207, 0.748, 10.77], [4.072, 0.812, 10.775], [1.972, 2.511, 10.876], [6.068, 2.303, 10.993], [4.155, 6.495, 11.117], [0.254, 6.493, 11.185], [5.885, 10.872, 11.294], [0.91, 10.856, 11.336], [6.13, 6.462, 11.897], [3.014, 7.642, 12.564], [7.051, 9.538, 12.564], [7.035, 7.786, 12.579], [7.017, 5.096, 12.572], [7.048, 0.226, 12.558], [7.025, 3.359, 12.569], [3.016, 5.19, 12.596], [2.992, 3.39, 12.578], [3.024, 0.24, 12.581], [6.984, 12.377, 12.632], [1.004, 8.61, 12.652], [1.004, 4.281, 12.642], [4.959, 8.634, 12.654], [3.002, 9.406, 12.694], [4.969, 13.173, 12.656], [0.98, 13.165, 12.676], [4.956, 4.266, 12.694], [2.988, 12.422, 12.735], [2.137, 10.916, 13.929], [4.087, 2.709, 13.897], [0.08, 2.7, 13.895], [6.162, 1.76, 13.922], [2.145, 1.772, 13.941], [0.076, 0.835, 13.934], [4.094, 0.841, 13.941], [4.098, 10.018, 14.016], [0.057, 10.015, 14.045], [6.142, 10.937, 14.068], [4.097, 11.844, 14.031], [0.049, 11.86, 14.042], [0.047, 5.499, 14.084], [0.059, 7.334, 14.106], [4.061, 7.328, 14.114], [2.102, 6.416, 14.13], [6.131, 6.431, 14.13], [4.056, 5.505, 14.113], [6.988, 0.349, 15.402], [2.98, 0.348, 15.404], [6.989, 3.133, 15.417], [2.981, 3.132, 15.427], [2.976, 12.406, 15.44], [6.989, 12.408, 15.468], [2.994, 9.597, 15.506], [0.908, 4.059, 15.492], [2.972, 4.964, 15.515], [6.983, 4.966, 15.51], [0.908, 13.326, 15.481], [4.922, 13.328, 15.476], [7.006, 9.596, 15.533], [4.922, 4.06, 15.515], [2.989, 7.787, 15.558], [6.999, 7.785, 15.568], [4.94, 8.685, 15.583], [0.925, 8.688, 15.589], [6.129, 11.015, 16.935], [6.13, 6.366, 16.97], [6.125, 1.736, 16.858], [2.115, 11.016, 16.893], [2.119, 6.366, 16.98], [2.112, 1.738, 16.868], [0.057, 7.278, 16.986], [0.047, 2.654, 16.885], [0.052, 11.931, 16.911], [4.068, 7.28, 16.984], [4.061, 2.654, 16.899], [4.061, 11.929, 16.899], [0.054, 10.099, 16.968], [0.051, 5.45, 16.944], [0.047, 0.82, 16.876], [4.062, 10.1, 16.955], [4.064, 5.45, 16.955], [4.058, 0.82, 16.876], [6.974, 9.604, 18.391], [6.974, 4.964, 18.384], [6.968, 0.338, 18.317], [2.958, 9.605, 18.378], [2.961, 4.964, 18.394], [2.953, 0.34, 18.321], [0.895, 8.688, 18.432], [0.894, 4.05, 18.365], [0.889, 13.328, 18.342], [4.907, 8.69, 18.426], [4.908, 4.052, 18.384], [4.9, 13.327, 18.328], [6.974, 7.772, 18.412], [6.974, 3.133, 18.331], [6.969, 12.411, 18.355], [2.961, 7.773, 18.414], [2.961, 3.133, 18.343], [2.954, 12.409, 18.342], [6.11, 11.003, 19.808], [6.116, 6.371, 19.836], [6.108, 1.737, 19.749], [2.097, 11.002, 19.794], [2.105, 6.37, 19.84], [2.096, 1.742, 19.766], [0.039, 7.285, 19.857], [0.03, 2.655, 19.786], [0.034, 11.916, 19.786], [4.052, 7.286, 19.859], [4.047, 2.657, 19.802], [4.044, 11.916, 19.777], [0.032, 10.084, 19.845], [0.037, 5.454, 19.822], [0.031, 0.824, 19.765], [4.044, 10.084, 19.839], [4.051, 5.452, 19.838], [4.042, 0.826, 19.765], [6.96, 9.598, 21.282], [6.959, 4.973, 21.266], [6.952, 0.325, 21.188], [2.946, 9.601, 21.28], [2.948, 4.972, 21.28], [2.942, 0.331, 21.202], [0.883, 8.683, 21.312], [0.88, 4.059, 21.244], [0.877, 13.317, 21.19], [4.894, 8.684, 21.311], [4.893, 4.058, 21.283], [4.886, 13.32, 21.169], [6.961, 7.766, 21.299], [6.955, 3.143, 21.218], [6.956, 12.402, 21.225], [2.949, 7.765, 21.304], [2.948, 3.141, 21.239], [2.943, 12.405, 21.22]]}, "structure_relaxed_in_r2scan": {"lattice_angstrom": [[8.027, 0.0, 0.0], [0.0, 13.902, 0.0], [3.188, 6.936, 38.19]], "species": ["B", "Ru", "Ru", "B", "B", "B", "Ru", "Ru", "Ru", "Ru", "B", "B", "B", "B", "B", "B", "B", "B", "Ru", "Ru", "B", "B", "B", "Ru", "B", "B", "B", "B", "B", "Ru", "Ru", "Ru", "B", "B", "B", "B", "B", "Ru", "Ru", "Ru", "Ru", "Ru", "B", "Ru", "B", "B", "B", "B", "B", "B", "B", "B", "Ge", "B", "Ge", "Ge", "Ge", "Ge", "Ge", "Ge", "Ge", "Ge", "Ge", "Ge", "Ge", "Ge", "Ge", "Ge", "Ge", "Ge", "Ge", "Ge", "Ge", "Ge", "Ge", "Ge", "Ge", "Ge", "Ge", "Ge", "Ge", "Ge", "Ge", "Ge", "Ge", "Ge", "Ge", "Ge", "Ge", "Ge", "Ge", "Ge", "Ge", "Ge", "Ge", "Ge", "Ge", "Ge", "Ge", "Ge", "Ge", "Ge", "Ge", "Ge", "Ge", "Ge", "Ge", "Ge", "Ge", "Ge", "Ge", "Ge", "Ge", "Ge", "Ge", "Ge", "Ge", "Ge", "Ge", "Ge", "Ge", "Ge", "Ge", "Ge", "Ge", "Ge", "Ge", "Ge", "Ge", "Ge", "Ge", "Ge", "Ge", "Ge", "Ge", "Ge", "Ge", "Ge", "Ge", "Ge", "Ge", "Ge", "Ge", "Ge", "Ge", "Ge", "Ge", "Ge", "Ge", "Ge", "Ge", "Ge", "Ge", "Ge", "Ge", "Ge", "Ge", "Ge", "Ge", "Ge", "Ge", "Ge", "Ge", "Ge", "Ge", "Ge", "B", "B", "B", "B", "B", "B", "B", "B", "B", "B", "B", "Ru", "Ru", "Ru", "B", "Ru", "Ru", "Ru", "B", "Ru", "B", "B", "Ru", "Ru", "B", "B", "B", "B", "Ru", "B", "B", "B", "B", "B", "Ru", "Ru", "B", "B", "B", "B", "B", "B", "B", "B", "Ru", "B", "B", "Ru", "Ru", "B", "Ru", "B", "B", "Ru", "Ru", "Ru", "Ru", "Ru", "Ru", "Ru", "Ru", "B", "B", "B", "B", "B", "B", "B", "B", "B", "B", "B", "B", "B", "B", "B", "B", "B", "B", "Ru", "Ru", "Ru", "Ru", "Ru", "Ru", "B", "B", "B", "B", "B", "B", "Ru", "Ru", "Ru", "Ru", "Ru", "Ru", "B", "B", "B", "B", "B", "B", "B", "B", "B", "B", "B", "B", "B", "B", "B", "B", "B", "B", "Ru", "Ru", "Ru", "Ru", "Ru", "Ru", "B", "B", "B", "B", "B", "B"], "cartesian_positions_angstrom": [[4.938, 7.796, -15.551], [2.978, 8.699, -15.573], [6.987, 8.699, -15.561], [4.949, 4.972, -15.512], [4.925, 9.61, -15.523], [0.925, 4.979, -15.522], [2.986, 4.07, -15.492], [2.993, 13.34, -15.501], [7.005, 13.341, -15.466], [7.002, 4.071, -15.507], [0.923, 7.795, -15.522], [4.946, 12.428, -15.47], [0.919, 9.611, -15.478], [0.934, 12.42, -15.442], [4.93, 3.143, -15.428], [0.916, 3.144, -15.43], [4.939, 0.372, -15.416], [0.931, 0.37, -15.409], [1.818, 6.401, -14.183], [5.828, 6.41, -14.138], [3.868, 7.323, -14.129], [3.877, 5.502, -14.117], [7.886, 5.535, -14.093], [5.796, 10.967, -14.083], [7.875, 7.373, -14.068], [3.854, 11.88, -14.056], [7.844, 11.858, -14.027], [7.842, 10.008, -14.03], [3.847, 10.021, -14.024], [1.779, 10.976, -13.976], [5.774, 1.775, -13.993], [1.764, 1.776, -13.98], [3.835, 0.861, -13.959], [7.857, 0.853, -13.944], [3.858, 2.721, -13.888], [7.865, 2.71, -13.906], [0.933, 12.446, -12.713], [2.964, 13.181, -12.688], [6.969, 13.193, -12.667], [6.946, 4.272, -12.684], [6.803, 8.615, -12.692], [2.943, 4.297, -12.638], [4.966, 12.397, -12.61], [3.012, 8.585, -12.651], [4.889, 9.49, -12.553], [4.924, 0.256, -12.572], [4.946, 3.396, -12.55], [0.921, 0.261, -12.526], [0.882, 5.205, -12.554], [0.926, 3.379, -12.563], [4.921, 5.221, -12.572], [4.908, 7.6, -12.561], [0.873, 9.38, -12.052], [1.885, 6.479, -12.018], [6.084, 10.88, -11.258], [7.657, 6.561, -11.299], [3.224, 10.901, -11.26], [3.752, 6.484, -11.1], [1.968, 2.582, -10.825], [5.991, 2.626, -10.812], [3.892, 0.972, -10.815], [7.882, 0.976, -10.804], [2.154, 10.477, -8.812], [7.998, 6.884, -8.782], [6.098, 10.487, -8.703], [4.001, 6.897, -8.666], [1.981, 3.46, -8.538], [6.003, 3.457, -8.519], [4.02, 0.062, -8.539], [0.004, 0.064, -8.54], [1.987, 8.118, -7.926], [6.037, 8.111, -7.9], [0.099, 11.599, -7.876], [4.085, 11.61, -7.803], [8.012, 4.642, -7.777], [3.997, 4.618, -7.766], [2.009, 1.17, -7.69], [6.021, 1.166, -7.684], [6.02, 8.11, -5.325], [2.007, 8.11, -5.325], [8.027, 11.585, -5.325], [6.02, 1.158, -5.325], [4.013, 11.585, -5.325], [2.007, 1.158, -5.325], [8.027, 4.634, -5.325], [4.013, 4.634, -5.325], [0.0, 9.268, -4.506], [4.013, 9.268, -4.506], [2.007, 12.744, -4.506], [0.0, 2.317, -4.506], [6.02, 12.744, -4.506], [4.013, 2.317, -4.506], [2.007, 5.793, -4.506], [6.02, 5.793, -4.506], [8.027, 9.268, -2.048], [4.013, 9.268, -2.048], [2.007, 12.744, -2.048], [8.027, 2.317, -2.048], [6.02, 12.744, -2.048], [4.013, 2.317, -2.048], [2.007, 5.793, -2.048], [6.02, 5.793, -2.048], [2.007, 10.427, -1.229], [6.02, 10.427, -1.229], [4.013, 13.902, -1.229], [2.007, 3.476, -1.229], [0.0, 13.902, -1.229], [6.02, 3.476, -1.229], [4.013, 6.951, -1.229], [0.0, 6.951, -1.229], [2.007, 10.427, 1.229], [6.02, 10.427, 1.229], [4.013, 13.902, 1.229], [2.007, 3.476, 1.229], [8.027, 13.902, 1.229], [6.02, 3.476, 1.229], [4.013, 6.951, 1.229], [8.027, 6.951, 1.229], [4.013, 11.585, 2.048], [0.0, 11.585, 2.048], [6.02, 1.158, 2.048], [4.013, 4.634, 2.048], [2.007, 1.158, 2.048], [0.0, 4.634, 2.048], [6.02, 8.11, 2.048], [2.007, 8.11, 2.048], [4.013, 11.585, 4.506], [8.027, 11.585, 4.506], [6.02, 1.158, 4.506], [4.013, 4.634, 4.506], [2.007, 1.158, 4.506], [8.027, 4.634, 4.506], [6.02, 8.11, 4.506], [2.007, 8.11, 4.506], [6.02, 12.744, 5.325], [2.007, 12.744, 5.325], [0.0, 2.317, 5.325], [6.02, 5.793, 5.325], [4.013, 2.317, 5.325], [2.007, 5.793, 5.325], [0.0, 9.268, 5.325], [4.013, 9.268, 5.325], [4.009, 2.334, 7.687], [-0.012, 2.353, 7.687], [5.985, 12.765, 7.795], [1.959, 12.749, 7.804], [1.988, 5.794, 7.799], [6.008, 5.779, 7.809], [7.929, 9.259, 7.878], [3.884, 9.302, 7.95], [-0.03, 0.065, 8.526], [3.973, 0.048, 8.543], [2.009, 3.454, 8.521], [6.012, 3.442, 8.564], [3.995, 6.908, 8.671], [-0.02, 6.894, 8.703], [5.919, 10.486, 8.723], [1.801, 10.502, 8.825], [0.182, 0.858, 10.81], [4.132, 0.897, 10.813], [2.02, 2.564, 10.811], [6.085, 2.466, 10.846], [4.177, 6.535, 11.116], [0.268, 6.488, 11.193], [5.812, 10.861, 11.267], [0.794, 10.856, 11.296], [6.144, 6.443, 11.911], [3.023, 7.663, 12.533], [7.051, 9.569, 12.563], [7.06, 7.781, 12.562], [7.024, 5.062, 12.536], [7.069, 0.22, 12.565], [7.007, 3.308, 12.562], [3.0, 5.167, 12.585], [3.018, 3.364, 12.545], [3.044, 0.242, 12.531], [7.033, 12.349, 12.593], [1.012, 8.651, 12.715], [0.997, 4.277, 12.664], [5.011, 8.635, 12.671], [3.04, 9.416, 12.702], [5.034, 13.149, 12.67], [1.01, 13.152, 12.689], [4.962, 4.317, 12.641], [3.03, 12.428, 12.708], [2.186, 10.929, 13.936], [4.108, 2.696, 13.865], [0.077, 2.67, 13.883], [6.206, 1.684, 13.992], [2.18, 1.739, 13.982], [0.126, 0.825, 13.957], [4.122, 0.85, 13.936], [4.139, 10.024, 14.03], [0.094, 10.036, 14.066], [6.191, 10.965, 14.11], [4.129, 11.857, 14.05], [0.099, 11.88, 14.067], [0.069, 5.493, 14.078], [0.081, 7.314, 14.108], [4.078, 7.321, 14.117], [2.134, 6.411, 14.139], [6.166, 6.425, 14.148], [4.078, 5.5, 14.112], [7.034, 0.348, 15.431], [3.021, 0.36, 15.41], [7.031, 3.117, 15.41], [3.019, 3.122, 15.408], [3.021, 12.408, 15.451], [7.028, 12.413, 15.482], [3.029, 9.595, 15.508], [0.947, 4.048, 15.481], [3.001, 4.956, 15.503], [7.017, 4.958, 15.495], [0.96, 13.329, 15.499], [4.974, 13.337, 15.475], [7.041, 9.593, 15.539], [4.965, 4.048, 15.497], [3.015, 7.779, 15.552], [7.034, 7.78, 15.557], [4.975, 8.678, 15.564], [0.961, 8.685, 15.57], [6.18, 11.017, 16.957], [6.171, 6.356, 16.977], [6.173, 1.733, 16.906], [2.161, 11.015, 16.905], [2.16, 6.354, 17.003], [2.16, 1.741, 16.911], [0.102, 7.272, 16.976], [0.094, 2.66, 16.891], [0.101, 11.936, 16.923], [4.108, 7.274, 16.975], [4.107, 2.663, 16.897], [4.112, 11.931, 16.903], [0.101, 10.097, 16.965], [0.097, 5.436, 16.934], [0.102, 0.821, 16.896], [4.112, 10.097, 16.948], [4.108, 5.434, 16.944], [4.107, 0.823, 16.882], [7.03, 9.604, 18.394], [7.033, 4.966, 18.389], [7.025, 0.343, 18.341], [3.016, 9.606, 18.378], [3.018, 4.966, 18.405], [3.012, 0.344, 18.336], [0.955, 8.684, 18.412], [0.957, 4.048, 18.37], [0.952, 13.333, 18.358], [4.966, 8.684, 18.41], [4.971, 4.052, 18.393], [4.963, 13.332, 18.333], [7.029, 7.767, 18.403], [7.033, 3.127, 18.346], [7.029, 12.411, 18.371], [3.015, 7.768, 18.41], [3.021, 3.129, 18.356], [3.013, 12.407, 18.348], [6.168, 11.0, 19.819], [6.174, 6.376, 19.833], [6.168, 1.735, 19.776], [2.154, 10.999, 19.799], [2.162, 6.375, 19.856], [2.158, 1.737, 19.785], [0.1, 7.292, 19.854], [0.093, 2.658, 19.801], [0.094, 11.919, 19.8], [4.113, 7.292, 19.859], [4.107, 2.661, 19.817], [4.104, 11.92, 19.784], [0.093, 10.078, 19.843], [0.098, 5.453, 19.824], [0.097, 0.823, 19.79], [4.104, 10.078, 19.836], [4.112, 5.451, 19.844], [4.107, 0.821, 19.784], [7.029, 9.606, 21.296], [7.032, 4.983, 21.277], [7.025, 0.326, 21.218], [3.018, 9.607, 21.289], [3.018, 4.982, 21.295], [3.019, 0.33, 21.228], [0.953, 8.688, 21.275], [0.953, 4.065, 21.241], [0.953, 13.314, 21.196], [4.967, 8.687, 21.278], [4.97, 4.065, 21.285], [4.964, 13.312, 21.175], [7.03, 7.769, 21.301], [7.028, 3.144, 21.238], [7.029, 12.396, 21.249], [3.019, 7.767, 21.313], [3.02, 3.142, 21.257], [3.015, 12.397, 21.235]]}}], "notes_on_the_results": {"notes": ["at hole barriers under 0.02 eV the Fermi level is inside r²SCAN's own valence band, whose holes may hold the barrier up", "the search could add or remove atoms at the chemical potentials given, as if from a reservoir, and the interface energy includes what that gained; had the two crystals been their only source, with pure elements left over, the same cells would give 1.71 J/m², or less if those elements reacted in turn"]}, "run_times": ["structure search with the learned potential PET-MAD, 8 runs (171 to 303 atoms): 821 to 1,917 s each on 16 vCPUs (AMD EPYC, Intel Xeon).", "r²SCAN relaxation in our DFT code, 2 runs (277 to 293 atoms): 315 to 1,014 s each on 60 vCPUs (AMD EPYC).", "r²SCAN single point in our DFT code (277 atoms): 555 s on 60 vCPUs (AMD EPYC).", "r²SCAN relaxation in our DFT code, 2 runs (171 atoms): 207 to 347 s each on 16 vCPUs (AMD EPYC, Intel Xeon).", "r²SCAN single point in our DFT code, 2 runs (171 atoms): 216 to 222 s each on 16 vCPUs (AMD EPYC).", "r²SCAN single point in our DFT code (293 atoms): 335 s on 60 vCPUs (AMD EPYC)."]}